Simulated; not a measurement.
{"formula": "NbPd9Cu2", "space_group": "P4/mmm", "property": "Bader charges", "method": {"name": "r²SCAN, with Bader's analysis of the density", "program": "our DFT code", "known_error": "In our tests on over 100 crystals, our DFT code's and VASP's mean charges of an element differed by 0.01 e in the median, and by about 0.3 e at most, in perchlorates, where our DFT code's match a calculation with all the electrons."}, "notes": ["Sites are numbered by element in the order of the structure's list, and are given only where an element's atoms differ by 0.05 e or more.", "A Bader charge is not an oxidation state: in a salt it's usually smaller, and in an alloy it also counts how the atoms share the space.", "Our own script averages the atoms' charges, and gives any maximum of the density on a bond between two like atoms of a non-metal or metalloid to those atoms.", "Electrons between the atoms, as in an electride, count as an atom's unless the density has a maximum there."], "values": {"mean_charges_e": {"Nb": 1.56, "Pd": -0.24, "Cu": 0.29}, "charges_of_unlike_sites_e": {"Pd1": -0.43, "Pd2": -0.12, "Pd3": -0.14, "Pd4": -0.3}, "mean_basin_volumes_Å3": {"Nb": 12.3, "Pd": 15.5, "Cu": 11.5}}, "structure": {"cell": {"a": 3.899, "c": 11.508}, "sites": [["Nb", "1a", 0, 0, 0], ["Pd", "1c", 0.5, 0.5, 0], ["Pd", "2e", 0, 0.5, 0.5], ["Pd", "2h", 0.5, 0.5, 0.3336], ["Pd", "4i", 0, 0.5, 0.1675], ["Cu", "2g", 0, 0, 0.3396]], "relaxed_in": "r²SCAN", "starting_structure": "a calculated one from the Alexandria database"}, "ground_state": {"method": "r²SCAN", "program": "our DFT code", "energy_above_hull_meV_per_atom": 47, "magnetic_order": "none"}, "run_times": {"this_property": ["Our DFT code, r²SCAN single point with Bader charges (12 atoms, 486 k-points): 56 s on 4 vCPUs (Intel Xeon)."]}}